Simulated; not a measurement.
{"formula": "MgS", "space_group": "F-43m", "property": "the gap in a hybrid whose share of exact exchange follows the crystal's screening", "method": {"name": "a dielectric-dependent hybrid, starting from the crystal as relaxed in r²SCAN", "program": "dft", "run_in": "DD-r²SCANH", "in_general": "DD-r²SCANH is r²SCAN with a share 1/ε∞ of exact exchange at every range. Elements beyond Ni bring spin–orbit coupling, except beside some lanthanides. Zero-point motion, narrowing wide gaps by up to 1 eV, is omitted. Allowing for both, over 39 solids (Riemelmoser et al., 2026, Nat. Commun. 17, 8323) its mean error was 0.1 eV for gaps under 4.5 eV and 0.4 above. HSE06 rivals it only below 2 eV. The DFT code gives the permittivity and the levels, and our own scripts find the band edges among them.", "caveats": ["This hybrid has no fitted number, but its authors chose r²SCAN as its base by agreement with measured band gaps, and this crystal may have been among those compared."]}, "notes": ["The DFT code calculated the crystal as relaxed in r²SCAN, with no atom moved, in the dielectric-dependent hybrid DD-r²SCANH, which here is r²SCAN with 26.6% exact exchange at every range.", "That share is the inverse of the electronic permittivity, which by perturbation theory in r²SCAN is 3.76."], "structure": {"cell": {"a": 5.663}, "sites": [["Mg", "4a", 0, 0, 0], ["S", "4c", 0.25, 0.25, 0.25]], "relaxed_in": "r²SCAN", "starting_structure": "a calculated one from the Open Quantum Materials Database"}, "values": {"band_gap_by_DD-r²SCANH_in_eV": 5.69, "excess_of_the_least_direct_gap_over_the_band_gap_by_DD-r²SCANH_in_eV": 0, "electronic_permittivity_by_r²SCAN": 3.76}, "notes_on_the_results": {"notes": ["Band gap in DD-r²SCANH, without spin–orbit coupling: 5.69 eV, direct, at Γ."]}, "run_times": {"this_calculation": ["r²SCAN DFPT permittivity and Born charges with their ground state (2 atoms, 6×6×6 k-mesh, further k-points of its own for the field's response): 6 s on 4 vCPUs (Intel Xeon Platinum 8488C).", "r²SCAN-based global hybrid single point with band energies (2 atoms, 5×5×5 k-mesh, bands at 3 k-points): 7 s on 16 vCPUs (AMD EPYC).", "Together these used 2.3 vCPU-minutes."]}}